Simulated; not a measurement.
{"formula": "YNi2IrB", "space_group": "P4/mmm", "property": "magnetic moments under pressure", "method": {"name": "r²SCAN, from cells of slightly less and more volume with the shape and atoms relaxed, at 0 K", "program": "dft", "known_error": "In our tests of r²SCAN on three strongly magnetic metals, the net moment's fall with pressure was within 12% of the measured one in two of them, but three times too small in YFe₂, and in 29 crystals whose d ln m/d ln V was 1 or more, another meta-GGA found no magnetic order in half, and typically differed by a factor of two in the rest."}, "notes": ["The values leave out spin–orbit coupling."], "caution": "The crystal's structure or ground state is in some doubt; see the notes after the results.", "values": {"log_moment_slope_with_log_volume": 3.19, "hydrostatic_bulk_modulus_GPa": 176}, "structure": {"cell": {"a": 4.06, "c": 4.114}, "sites": [["Y", "1a", 0, 0, 0], ["Ni", "2e", 0, 0.5, 0.5], ["Ir", "1c", 0.5, 0.5, 0], ["B", "1d", 0.5, 0.5, 0.5]], "relaxed_in": "r²SCAN", "starting_structure": "a calculated one from the Alexandria database"}, "ground_state": {"method": "r²SCAN", "program": "dft", "energy_above_hull_meV_per_atom": 95, "magnetic_order": "antiferromagnetic"}, "notes_on_the_results": {"notes": ["With 2% less and more volume (steps of 0.02 in ln V), and the shape and atoms relaxed, in the same magnetic order, the pressure changes by +3.68 and −3.37 GPa, which is a bulk modulus of 176 GPa. Each 1% of volume changes a by 0.37% and c by 0.26%.", "The integral of the spin density's size, which is 0.20 μB per atom, changes by −6.51% when squeezed and by +6.25% when stretched, so d ln m/d ln V is 3.19.", "The remaining notes are on the crystal's structure and ground state.", "Only some starts reach its moments, and DFT often gives such a metal moments that the real one lacks, so this one's may not be real."]}, "run_times": {"this_property": ["r²SCAN relaxation in a fixed cell, 5 runs (5 atoms, 1,296 k-points, spin-polarised, 1 step): 11 to 17 s each on 16 vCPUs (Intel Xeon), summing to 72 s."]}}